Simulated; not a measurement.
{"title": "The residual resistivity of HfN (rock salt) with Cu on sites of Hf, 2.9 for each 100 of all its sites, which is 6% of its Hf sites", "composition, at.%": {"Hf": 47.1, "N": 50.0, "Cu": 2.9}, "the perfect crystal": "HfN (rock salt), Fm-3m (225)", "series": ["The residual resistivity of HfN (rock salt) with Cu on sites of Hf", "The residual resistivity of HfN (rock salt) with defects, about 3 for each 100 of all the crystal's sites", "The residual resistivity of nitrides with Cu on sites of the other element, about 3 for each 100 of all the crystal's sites"], "method": "The Kubo–Greenwood formula, summed by our own script on the levels and velocities of plane-wave PAW DFT in VASP 6.6.1, in r²SCAN, PBEsol and LDA, all on structures that PBEsol relaxed at 520 eV on 2×2×2 k-points. Each method has one self-consistent run on each cell, on 8 other inequivalent k-points, at 400 eV, with a Gaussian smearing of 0.1 eV and the PBE PAW datasets N, Cu and Hf_pv. The runs have no spin, and no moments were tried. A periodic cell conducts perfectly by itself, so each one's conductivity, as a mean over directions, was summed with an added scattering rate η of 0.1 to 0.5 eV (a Lorentzian's half width), and fitted to 1/(ρ + aη) + cη. The result is the cells' mean ρ, and the extrapolation is our own. The atoms are at rest, so it leaves out phonons, as well as grain boundaries, surfaces, spin–orbit coupling and localisation beyond the cell.", "structures found by": "Three supercells of different shapes each had 104 Hf and 104 N sites. In each, 6 random Hf atoms were replaced by Cu. Each cell was shaken and relaxed on the learned potential PET-MAD, and PBEsol then relaxed its atoms and its cell. The disorder is frozen in, and wasn't annealed. We didn't calculate whether the crystal would hold so much, or would hold it in this form, so a real film may instead have other defects, clusters or a second phase.", "our tests": "We compared about 680 of our results with about 3 defects for each 100 sites, in PBEsol, with the dilute limit by another method and program, which they needn't match exactly. In hosts with ample carriers, about 530 defects with no spin gave a median of 0.99 times that limit, with four fifths between 0.78 and 1.22 times, and all between 0.3 and 2.5. Another 70 weak scatterers, whose limit is under 5 µΩ·cm, gave 0.8 to 2.3 times, and 34 that were run with spin 0.2 to 1.9. In semimetals and other hosts with few carriers, 46 gave 0.1 to 3.3 times. That leaves out the cases that we call unresolved and ten whose guests lay in another place, and no larger amount was compared. The functionals share these errors, so their spread is no bound on them.", "lab check": "This method narrowly passed its lab check on crystals. r²SCAN (or PBEsol, for three with moments) was off by a factor of 1.32 on average, where our limit for passing is 1.35, against the measured residual resistivities of 21 crystals with 2 to 26% of vacancies or solutes. It gave 0.6 to 1.3 times the measured value, but 3.5 times for one nitride whose perfect crystal is unstable. It put in the right order all ten pairs that differ only in amount, and whose measured values differ by over 20%. None had interstitials or exchanged atoms, and none was of NiAl, TiN, Ru, Mo, Rh or Ir.", "doubts": ["Some of these results are doubtful; see the notes after them."], "results": {"r²SCAN": {"the residual resistivity, in µΩ·cm": 15.1, "the same from each cell alone, µΩ·cm": [19.4, 12.4, 13.4], "the same from η of 0.2 to 0.6 eV, µΩ·cm": 17.2, "the same for the perfect crystal, which should give zero, µΩ·cm": 0.1, "states at the Fermi level, per eV and atom": 0.27, "the perfect crystal's states there": 0.28}, "PBEsol": {"the residual resistivity, in µΩ·cm": 14.6, "the same from each cell alone, µΩ·cm": [19.1, 12.0, 12.9], "the same from η of 0.2 to 0.6 eV, µΩ·cm": 16.7, "the same for the perfect crystal, which should give zero, µΩ·cm": 0.1, "states at the Fermi level, per eV and atom": 0.28, "the perfect crystal's states there": 0.29}, "LDA": {"the residual resistivity, in µΩ·cm": 14.6, "the same from each cell alone, µΩ·cm": [19.0, 12.0, 12.9], "the same from η of 0.2 to 0.6 eV, µΩ·cm": 16.7, "the same for the perfect crystal, which should give zero, µΩ·cm": 0.1, "states at the Fermi level, per eV and atom": 0.28, "the perfect crystal's states there": 0.29}}, "the methods' range, as % of their mean": 3, "the resistivity over the number of defects for each 100 of all the sites, µΩ·cm": {"r²SCAN": 5.2, "PBEsol": 5.1, "LDA": 5.1}, "each element's rough share of the states at the Fermi level within the atoms' spheres, in r²SCAN, %": {"Hf": 81, "N": 17, "Cu": 2}, "the relaxed cells, in PBEsol": {"density, g/cm³": 13.6, "the perfect crystal's density, g/cm³": 14.1, "swelling over the perfect crystal with as many sites, % by volume (unsure by 0.5 points or more)": -0.1, "the largest principal strain of any cell against the perfect crystal, at equal volumes, % (unsure by up to 2 points)": 0.1, "rms move of the atoms from their sites, Å": 0.12, "shortest and typical distance from an atom of the first element to the nearest of the second, Å": {"Cu–Cu": [2.55, 4.46], "Cu–Hf": [2.69, 2.79], "Cu–N": [1.82, 2.05], "Hf–Hf": [3.05, 3.13], "Hf–N": [2.14, 2.22], "N–N": [2.96, 3.11]}}, "the first cell": {"vectors, Å": [[6.737, -8.985, 6.736], [-11.217, -6.728, 0.004], [4.491, -6.729, -11.214]], "atoms, Å": [["N", -2.24, -17.94, -4.45], ["N", -2.26, -8.96, -8.97], ["N", 6.74, -15.7, -2.3], ["N", 9.0, -13.47, -2.26], ["N", 0.0, -18.03, -2.25], ["N", 2.21, -11.2, -6.72], ["N", 4.49, -8.97, -6.73], ["N", -4.46, -13.45, -6.66], ["N", 0.01, -15.7, -4.55], ["N", 2.24, -13.45, -4.47], ["N", 4.48, -11.21, -4.48], ["N", -4.48, -15.71, -4.49], ["N", 2.31, -15.69, -2.24], ["N", 4.48, -13.46, -2.24], ["N", 6.74, -11.22, -2.25], ["N", -2.28, -15.7, -2.24], ["N", -4.49, -8.96, -6.73], ["N", 4.42, -15.7, 0.0], ["N", 6.73, -13.41, 0.0], ["N", -2.24, -17.95, 0.02], ["N", -2.24, -11.17, -6.73], ["N", -0.01, -9.02, -6.73], ["N", 2.32, -6.72, -6.73], ["N", -6.74, -11.21, -6.72], ["N", -2.25, -13.47, -4.49], ["N", 0.0, -11.2, -4.48], ["N", 2.23, -8.96, -4.54], ["N", 4.48, -6.73, -4.5], ["N", -4.49, -11.22, -4.49], ["N", 0.01, -13.39, -2.24], ["N", 2.24, -11.29, -2.25], ["N", 4.53, -8.96, -2.26], ["N", -4.48, -13.47, -2.25], ["N", -0.01, -15.7, 0.07], ["N", 2.25, -13.46, 0.0], ["N", 4.49, -11.22, 0.0], ["N", -4.48, -15.68, 0.0], ["N", -4.49, -6.72, -4.5], ["N", 4.5, -13.47, 2.23], ["N", 6.73, -11.22, 2.24], ["N", -2.25, -15.69, 2.22], ["N", -2.24, -8.96, -4.49], ["N", -0.01, -6.72, -4.43], ["N", 2.24, -4.5, -4.49], ["N", -6.74, -8.96, -4.5], ["N", -2.23, -11.21, -2.24], ["N", -0.06, -8.94, -2.25], ["N", 2.24, -6.67, -2.26], ["N", -6.74, -11.22, -2.26], ["N", -2.25, -13.46, 0.0], ["N", 0.01, -11.22, 0.0], ["N", 2.24, -8.96, 0.06], ["N", 4.49, -6.73, 0.02], ["N", -4.49, -11.22, 0.02], ["N", -0.01, -13.46, 2.24], ["N", 2.26, -11.22, 2.23], ["N", 4.49, -8.97, 2.24], ["N", -4.49, -13.46, 2.19], ["N", -6.75, -6.71, -2.21], ["N", 2.27, -13.48, 4.49], ["N", 4.5, -11.23, 4.48], ["N", -4.49, -15.75, 4.49], ["N", -4.51, -8.97, -2.24], ["N", -2.23, -6.74, -2.26], ["N", 0.0, -4.52, -2.26], ["N", -8.98, -8.93, -2.24], ["N", -2.24, -8.97, 0.0], ["N", 0.01, -6.73, 0.02], ["N", 2.25, -4.48, 0.02], ["N", -6.74, -8.97, 0.02], ["N", -2.25, -11.22, 2.26], ["N", 0.01, -8.98, 2.24], ["N", 2.26, -6.75, 2.24], ["N", -6.74, -11.2, 2.22], ["N", -2.16, -13.47, 4.49], ["N", 0.01, -11.22, 4.49], ["N", 2.25, -8.97, 4.48], ["N", 4.36, -6.86, 4.48], ["N", 0.11, -17.83, -6.73], ["N", -6.74, -4.48, 0.01], ["N", 6.74, -17.95, -4.48], ["N", 8.99, -15.7, -4.48], ["N", 0.0, -20.2, -4.41], ["N", -4.5, -6.73, 0.01], ["N", -2.24, -4.49, 0.0], ["N", 0.0, -2.23, 0.01], ["N", -8.98, -6.71, -0.05], ["N", -4.5, -8.98, 2.24], ["N", -2.23, -6.74, 2.24], ["N", 0.01, -4.48, 2.24], ["N", -4.48, -15.77, -8.98], ["N", 2.24, -15.71, -6.71], ["N", 4.47, -13.46, -6.72], ["N", 6.67, -11.2, -6.73], ["N", -2.25, -15.63, -6.72], ["N", 2.23, -17.95, -4.48], ["N", 4.49, -15.7, -4.46], ["N", 6.75, -13.46, -4.48], ["N", -2.19, -13.45, -8.97], ["N", -0.01, -11.2, -8.97], ["N", 2.25, -8.96, -8.99], ["N", 4.43, -6.73, -9.0], ["N", -4.49, -11.13, -8.98], ["N", -0.02, -13.46, -6.72], ["Cu", -1.72, -18.5, -6.7], ["Cu", -4.68, -13.74, -8.72], ["Cu", -0.24, -16.0, -2.51], ["Cu", 0.27, -6.96, -6.46], ["Cu", 2.48, -9.26, -2.0], ["Cu", -4.17, -13.29, 4.78], ["Hf", 6.7, -13.42, -6.72], ["Hf", 2.25, -20.21, -4.43], ["Hf", 4.5, -17.94, -4.46], ["Hf", 6.74, -15.7, -4.55], ["Hf", 9.0, -13.45, -4.51], ["Hf", 0.04, -13.45, -8.97], ["Hf", 2.24, -11.21, -8.97], ["Hf", 4.5, -8.96, -8.96], ["Hf", -0.05, -15.66, -6.77], ["Hf", 2.24, -13.45, -6.72], ["Hf", 4.44, -11.22, -6.72], ["Hf", -0.01, -17.95, -4.49], ["Hf", 2.22, -15.7, -4.47], ["Hf", 4.48, -13.46, -4.48], ["Hf", 6.76, -11.22, -4.52], ["Hf", 0.05, -20.26, -2.19], ["Hf", 2.23, -17.86, -2.23], ["Hf", 4.58, -15.69, -2.2], ["Hf", 6.74, -13.49, -2.21], ["Hf", -2.27, -11.22, -8.96], ["Hf", 0.0, -8.93, -8.96], ["Hf", 2.17, -6.72, -8.96], ["Hf", -4.45, -15.74, -6.73], ["Hf", -2.27, -13.4, -6.76], ["Hf", 0.0, -11.25, -6.73], ["Hf", 2.23, -8.96, -6.78], ["Hf", 4.54, -6.74, -6.73], ["Hf", -2.23, -15.73, -4.53], ["Hf", 0.0, -13.46, -4.44], ["Hf", 2.23, -11.18, -4.47], ["Hf", 4.46, -8.97, -4.49], ["Hf", -2.24, -17.96, -2.2], ["Hf", 2.21, -13.53, -2.23], ["Hf", 4.5, -11.22, -2.24], ["Hf", 0.01, -17.93, -0.01], ["Hf", 2.17, -15.7, -0.03], ["Hf", 4.52, -13.5, 0.0], ["Hf", 6.73, -11.16, -0.01], ["Hf", -4.49, -11.21, -6.76], ["Hf", -2.23, -8.92, -6.74], ["Hf", 2.21, -4.5, -6.75], ["Hf", -4.48, -13.47, -4.43], ["Hf", -2.24, -11.2, -4.49], ["Hf", 0.02, -8.96, -4.47], ["Hf", 2.24, -6.76, -4.46], ["Hf", -4.48, -15.71, -2.26], ["Hf", -2.21, -13.48, -2.25], ["Hf", 0.03, -11.14, -2.23], ["Hf", 4.46, -6.74, -2.24], ["Hf", -2.21, -15.69, -0.01], ["Hf", 0.0, -13.48, -0.04], ["Hf", 2.24, -11.22, 0.0], ["Hf", 4.48, -8.97, -0.01], ["Hf", -2.25, -17.94, 2.24], ["Hf", 0.0, -15.7, 2.3], ["Hf", 2.25, -13.48, 2.24], ["Hf", 4.5, -11.23, 2.23], ["Hf", -6.73, -11.22, -4.5], ["Hf", -4.5, -8.95, -4.5], ["Hf", -2.23, -6.73, -4.52], ["Hf", 0.01, -4.5, -4.52], ["Hf", -4.49, -11.2, -2.24], ["Hf", -2.29, -8.96, -2.25], ["Hf", 0.03, -6.76, -2.2], ["Hf", 2.24, -4.44, -2.24], ["Hf", -4.49, -13.46, -0.06], ["Hf", -2.24, -11.22, 0.0], ["Hf", 0.02, -8.98, -0.03], ["Hf", 2.25, -6.75, -0.03], ["Hf", -4.49, -15.67, 2.29], ["Hf", -2.27, -13.45, 2.26], ["Hf", 0.01, -11.22, 2.24], ["Hf", 2.25, -8.97, 2.3], ["Hf", 4.52, -6.71, 2.29], ["Hf", -2.27, -15.68, 4.45], ["Hf", 0.05, -13.46, 4.51], ["Hf", 2.25, -11.24, 4.49], ["Hf", 4.52, -9.0, 4.48], ["Hf", -6.74, -8.96, -2.24], ["Hf", -4.49, -6.73, -2.24], ["Hf", -2.24, -4.49, -2.25], ["Hf", 0.01, -2.28, -2.24], ["Hf", -6.74, -11.21, -0.03], ["Hf", -4.5, -8.97, 0.02], ["Hf", -2.24, -6.73, -0.01], ["Hf", 0.02, -4.48, -0.01], ["Hf", -4.51, -11.24, 2.27], ["Hf", -2.24, -8.99, 2.26], ["Hf", 0.0, -6.73, 2.24], ["Hf", 2.27, -4.53, 2.29], ["Hf", -2.22, -11.23, 4.49], ["Hf", 0.01, -8.97, 4.49], ["Hf", -8.98, -8.94, 0.02], ["Hf", -6.77, -6.71, 0.03], ["Hf", -4.49, -4.48, 0.01], ["Hf", -2.24, -2.24, 0.0], ["Hf", -4.46, -15.7, 6.71], ["Hf", -6.75, -8.97, 2.28]]}, "notes_on_the_results": {"doubts": ["In PBEsol and LDA the cells differ so much that the value is over 15% unsure."]}, "run_times": ["relaxations with the learned potential PET-MAD, and not DFT, 4 runs (208 atoms): 17 to 79 s each on 4 vCPUs (AMD EPYC, Intel Xeon).", "PBEsol relaxation, in VASP, 8 runs (208 atoms): 1,002 to 9,628 s each on 32 vCPUs (AMD EPYC, Intel Xeon).", "r²SCAN single point with optical matrix elements, in VASP, 6 runs (208 atoms): 1,180 to 5,872 s each on 32 vCPUs (AMD EPYC, Intel Xeon).", "PBEsol single point with optical matrix elements, in VASP, 6 runs (208 atoms): 1,221 to 2,453 s each on 32 vCPUs (AMD EPYC, Intel Xeon).", "LDA single point with optical matrix elements, in VASP, 6 runs (208 atoms): 1,172 to 4,206 s each on 32 vCPUs (AMD EPYC)."]}